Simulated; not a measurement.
{"series": "CH3N(CH2)CH2CH2N(CH3)CH3* → CH3N(CH3)CH2CH2NCH3* + CH2*, on the clean faces of conductors", "what_changes": "the face", "about": "These values are gathered from the members' own records, and the series may have further members that aren't given here. A pair of members is compared in the methods that have both. The methods disagree on it if two put it in opposite orders, each by more than any stated margin, and it's otherwise too close to tell if one is within that margin. Signs are counted likewise. A percentage is null where the mean size is within the margin. Agreement between methods doesn't show that they're right.", "quantities": [{"quantity": "the reaction's energy, in eV", "methods_and_checks": ["Plane-wave PAW DFT. rev-vdW-DF2 made the structures and vibrations, from starts that learned potentials proposed, and r²SCAN+rVV10, optB88-vdW and RPBE are single points on those structures. optB88-vdW is close kin to rev-vdW-DF2, so their agreement shows little, and RPBE has no dispersion, so it binds large fragments too weakly. A star marks what is adsorbed. Each fragment is alone in its cell on a clean face, where a film that grows is crowded and rough. Energies are electronic, with no zero-point energy unless they say so. Against 9 binding energies of H, O and small molecules on Ru, Rh and Ir, derived from measurements, the mean absolute error was 0.33 eV (29% of the mean size) in rev-vdW-DF2, 0.49 (43%) in r²SCAN+rVV10, 0.33 (29%) in optB88-vdW and 0.29 (25%) in RPBE. In rev-vdW-DF2, all of them were too strong. RPBE's error is mostly that of NH₃ and two alkanes, which it binds too weakly or not at all. In rev-vdW-DF2, 7 differences between them of over 0.2 eV (0.61 on average) were 25% off, and 100% had the right sign. So rev-vdW-DF2 missed our pass mark (0.2 eV and 25%, with differences under 50% off and 85% right in sign). Trends between faces are barely tested. No measured case had a halogen, a precursor or a large ligand, or was on Mo or a compound."], "members": [{"member": "CoSi₂(111)", "rev-vdW-DF2": -0.54, "r²SCAN+rVV10": -0.71, "optB88-vdW": -0.57, "RPBE": -0.56}, {"member": "NiAl(100)", "rev-vdW-DF2": -1.1, "r²SCAN+rVV10": -1.17, "optB88-vdW": -1.16, "RPBE": -1.16}, {"member": "NiSi(111)", "rev-vdW-DF2": -0.89, "r²SCAN+rVV10": -1.03, "optB88-vdW": -0.96, "RPBE": -1.09}], "agreement": {"margin": 0.05, "all methods but RPBE": {"on_each_member's_sign": {"agree": 3, "disagree": 0}, "on_each_pair's_order": {"agree": 3, "disagree": 0}}, "all methods": {"on_each_member's_sign": {"agree": 3, "disagree": 0}, "on_each_pair's_order": {"agree": 3, "disagree": 0}}, "r²SCAN+rVV10 against rev-vdW-DF2": {"on_each_member's_sign": {"agree": 3, "disagree": 0}, "on_each_pair's_order": {"agree": 3, "disagree": 0}, "mean_difference": -0.127, "mean_absolute_difference_as_percent_of_the_mean_size": 15.0, "mean_absolute_difference_in_changes_between_members_as_percent_of_their_mean_size": 17.9}, "optB88-vdW against rev-vdW-DF2": {"on_each_member's_sign": {"agree": 3, "disagree": 0}, "on_each_pair's_order": {"agree": 3, "disagree": 0}, "mean_difference": -0.0533, "mean_absolute_difference_as_percent_of_the_mean_size": 6.3, "mean_absolute_difference_in_changes_between_members_as_percent_of_their_mean_size": 7.1}, "RPBE against rev-vdW-DF2": {"on_each_member's_sign": {"agree": 3, "disagree": 0}, "on_each_pair's_order": {"agree": 3, "disagree": 0}, "mean_difference": -0.0933, "mean_absolute_difference_as_percent_of_the_mean_size": 11.1, "mean_absolute_difference_in_changes_between_members_as_percent_of_their_mean_size": 32.1}}}, {"quantity": "the barrier, as the rise from the reactants to the highest of them, the top and the products, in eV", "methods_and_checks": ["Plane-wave PAW DFT. rev-vdW-DF2 made the structures and vibrations, from starts that learned potentials proposed, and r²SCAN+rVV10, optB88-vdW and RPBE are single points on those structures. optB88-vdW is close kin to rev-vdW-DF2, so their agreement shows little, and RPBE has no dispersion, so it binds large fragments too weakly. A star marks what is adsorbed. Each fragment is alone in its cell on a clean face, where a film that grows is crowded and rough. Energies are electronic, with no zero-point energy unless they say so. Against 15 barriers of small molecules on Ru, Rh, Ir and NiAl, derived from measurements (three are those of functionals that match molecular beams, one of them RPBE), the mean absolute error was 0.41 eV (46% of the mean size) in rev-vdW-DF2, 0.50 (55%) in r²SCAN+rVV10, 0.35 (39%) in optB88-vdW and 0.16 (18%) in RPBE. On average rev-vdW-DF2 put the 7 from the gas 0.56 eV (77%) too low, the 5 splittings on the surface 0.29 eV (31%) too low and the 3 recombinations 0.28 eV (22%) too high. In rev-vdW-DF2, 29 differences between them of over 0.2 eV (0.87 on average) were 58% off, and 86% had the right sign. So rev-vdW-DF2 missed our pass mark (0.2 eV and 25%, with differences under 50% off and 85% right in sign). RPBE met it. Trends between faces are barely tested. No measured case had a halogen, a precursor or a large ligand, or was on Mo or a silicide."], "members": [{"member": "CoSi₂(111)", "rev-vdW-DF2": 0.57, "r²SCAN+rVV10": 0.55, "optB88-vdW": 0.54, "RPBE": 0.57}, {"member": "NiAl(100)", "note": "The top had the program's warning on its electronic state: unconfirmed state.", "rev-vdW-DF2": 1.0, "r²SCAN+rVV10": 0.94, "optB88-vdW": 0.91, "RPBE": 0.97}, {"member": "NiSi(111)", "rev-vdW-DF2": 0.81, "r²SCAN+rVV10": 0.79, "optB88-vdW": 0.76, "RPBE": 0.74}], "agreement": {"margin": 0.05, "all methods but RPBE": {"on_each_member's_sign": {"agree": 3, "disagree": 0}, "on_each_pair's_order": {"agree": 3, "disagree": 0}}, "all methods": {"on_each_member's_sign": {"agree": 3, "disagree": 0}, "on_each_pair's_order": {"agree": 3, "disagree": 0}}, "r²SCAN+rVV10 against rev-vdW-DF2": {"on_each_member's_sign": {"agree": 3, "disagree": 0}, "on_each_pair's_order": {"agree": 3, "disagree": 0}, "mean_difference": -0.0333, "mean_absolute_difference_as_percent_of_the_mean_size": 4.2, "mean_absolute_difference_in_changes_between_members_as_percent_of_their_mean_size": 9.3}, "optB88-vdW against rev-vdW-DF2": {"on_each_member's_sign": {"agree": 3, "disagree": 0}, "on_each_pair's_order": {"agree": 3, "disagree": 0}, "mean_difference": -0.0567, "mean_absolute_difference_as_percent_of_the_mean_size": 7.1, "mean_absolute_difference_in_changes_between_members_as_percent_of_their_mean_size": 14.0}, "RPBE against rev-vdW-DF2": {"on_each_member's_sign": {"agree": 3, "disagree": 0}, "on_each_pair's_order": {"agree": 3, "disagree": 0}, "mean_difference": -0.0333, "mean_absolute_difference_as_percent_of_the_mean_size": 4.2, "mean_absolute_difference_in_changes_between_members_as_percent_of_their_mean_size": 16.3}}}]}